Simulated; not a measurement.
{"formula": "Pd6CuIn5", "space_group": "Immm", "property": "orbital make-up of the electronic states", "method": {"name": "r²SCAN, with Löwdin's projections of the states", "program": "our DFT code", "known_error": "In our tests on 61 crystals, our DFT code and VASP agreed within 0.05 eV on a centre and 1 point on a share nine times in ten, but another choice of orbitals often changes a share by 10 to 60% of itself, and typically moves a centre by 0.1 eV, or by 0.3 for an early metal's d and 0.7 for a metal's p."}, "notes": ["Our DFT code projects the states on free atoms' orbitals, made orthogonal by Löwdin's method, and our own script averages over energy, so counts and shares are approximate.", "A shell's centre is the mean energy of the middle 80% of its filled states, over all its element's atoms, and its marks are the means around their 10% and 90% points. Its count includes its share of the bonds, so a formally empty shell has one too.", "Energies are from the Fermi level, and states are counted down to −12 eV, or −17 for In 5s and In 5p. A shell may have gaps between its marks, so its centre is a mean and needn't be a level. Weight in a distant band can pull a mark far out, and the centre too.", "Densities of states are of both spins, and are converged to about 5%, except beside narrow peaks and in dips. Those at the Fermi level are averaged over about 0.1 eV, so beside a steep edge they take in its tail.", "The rest of the states lies in shells that aren't named, such as most elements' outer s, or in no orbital, as between the atoms. Most metals' empty p shells aren't projected on, so their neighbours' counts and shares take in part of that weight.", "These states are calculated without spin–orbit coupling, which would split In 5p."], "values": {"filled_shells": {"Pd 4d": {"electrons_per_atom": 9.4, "centre_eV": -3.26, "lower_mark_eV": -4.8, "upper_mark_eV": -1.8}, "Cu 3d": {"electrons_per_atom": 9.8, "centre_eV": -2.26, "lower_mark_eV": -3.7, "upper_mark_eV": -1.5}, "In 5s": {"electrons_per_atom": 1.0, "centre_eV": -6.73, "lower_mark_eV": -9.0, "upper_mark_eV": -2.3}, "In 5p": {"electrons_per_atom": 2.1, "centre_eV": -3.85, "lower_mark_eV": -7.5, "upper_mark_eV": -0.6}}, "states_at_the_fermi_level_per_eV_per_atom": 0.36, "mean_states_per_eV_per_atom_in_ranges_from_the_fermi_level": {"−1.5 to 0 eV": 0.4, "−0.3 to 0 eV": 0.37, "0 to 0.3 eV": 0.32, "0 to 1.5 eV": 0.28}, "shares_at_the_fermi_level_percent": {"In 5p": 42, "Pd 4d": 33, "In 5s": 9, "Cu 3d": 3, "the rest": 12}, "states_at_the_fermi_level_per_eV_per_atom_of_its_element": {"Pd 4d": 0.24, "Cu 3d": 0.14, "In 5s": 0.082, "In 5p": 0.36}}, "structure": {"cell": {"a": 4.551, "b": 6.454, "c": 13.678}, "sites": [["Pd", "4g", 0, 0.2479, 0], ["Pd", "8l", 0, 0.2533, 0.3367], ["Cu", "2b", 0, 0.5, 0.5], ["In", "2c", 0.5, 0.5, 0], ["In", "4i", 0, 0, 0.162], ["In", "4j", 0.5, 0, 0.3321]], "relaxed_in": "r²SCAN", "starting_structure": "a calculated one from the Alexandria database"}, "ground_state": {"method": "r²SCAN", "program": "our DFT code", "energy_above_hull_meV_per_atom": 24, "magnetic_order": "none"}, "notes_on_the_results": {"notes": ["Within 1.5 eV of the Fermi level the density of states, per eV and atom and averaged over about 0.1 eV, is highest (0.59) at −0.90 eV. It stays above half of that from −1.13 to +0.33 eV. Within 1.5 eV of the Fermi level it is lowest (0.22) at the upper end of that range."]}, "run_times": {"this_property": ["Our DFT code, r²SCAN single point with density of states (12 atoms, 8×8×8 k-mesh, 15×15×15 k-mesh for the density of states): 64 s on 16 vCPUs (AMD EPYC)."]}}